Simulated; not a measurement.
{"formula": "BaCa2WN4", "space_group": "Pbca", "property": "refractive index and optical absorption", "method": {"name": "r²SCAN by independent particles, moved to HSE06's gap, without excitons, local fields, phonons or spin–orbit coupling", "program": "dft", "known_error": "In our tests on 54 crystals with direct gaps over 1.2 eV, it missed the refractive index measured below the gap by 3% on average, while Abbe numbers were about a quarter too high, and absorption near the edge was often only half the measured."}, "notes": ["If p, d or f levels of W form a band edge, spin–orbit coupling mixes them, which can brighten a weak or forbidden transition, though not one that parity forbids.", "The onsets share the error of HSE06's gap. In our tests on 150 semiconductors to which it gave 1 to 4 eV, HSE06 missed the measured gap by 0.3 eV on average, and was up to about 1 eV too narrow in ionic ones.", "The remaining notes are on the crystal's structure and ground state.", "The gap in r²SCAN is typically 20 to 30% too narrow, by our tests."], "values": {"refractive_index_at_long_wavelengths": 2.29, "electronic_permittivity": 5.24, "refractive_index_at_589_nm": 2.4, "refractive_index_at_589_nm_by_polarisation": {"along a": 2.38, "along b": 2.42, "along c": 2.4}, "birefringence_at_long_wavelengths": 0.031, "birefringence_at_589_nm": 0.04, "abbe_number": 16, "onset_of_direct_absorption_at_1_per_μm_eV": 3.68, "onset_above_band_gap_eV": 0.03, "onset_of_direct_absorption_at_10_per_μm_eV": 3.81, "direct_absorption_at_589_nm_per_μm": 0, "efficiency_of_an_ideal_solar_cell_0.5_μm_thick_by_direct_absorption_percent": 0.6}, "structure": {"cell": {"a": 9.363, "b": 11.661, "c": 10.233}, "sites": [["Ba", "8c", 0.1801, 0.1215, 0.2383], ["Ca", "8c", 0.0333, 0.1032, 0.6219], ["Ca", "8c", 0.1245, 0.6327, 0.5399], ["W", "8c", 0.1984, 0.1116, 0.9024], ["N", "8c", 0.0592, 0.0092, 0.8441], ["N", "8c", 0.1111, 0.2318, 0.9946], ["N", "8c", 0.179, 0.5279, 0.0101], ["N", "8c", 0.1992, 0.6671, 0.76]], "relaxed_in": "r²SCAN", "starting_structure": "a calculated one from the Materials Project"}, "ground_state": {"method": "r²SCAN", "program": "dft", "energy_above_hull_meV_per_atom": 0, "magnetic_order": "none"}, "notes_on_the_results": {"notes": ["Every transition is moved up by 0.67 eV, which makes the least direct gap 3.66 eV, as in HSE06. That is also its band gap, to within 0.02 eV.", "The transition across r²SCAN's least direct gap, at Γ, is forbidden or nearly so: its Kane energy 2|p|²/m is under 0.01 eV. The first transition at that point whose mean Kane energy is 1 eV or more lies 0.19 eV higher.", "The polarisations' onsets lie close together: their spread, from where one reaches 1 per μm to where all do, is 0.04 eV.", "Up to 11 eV, the mean ε₂, smoothed by 0.1 eV, has peaks of 5.7 at 4.8 eV and 6.8 at 7.2 eV."]}, "run_times": {"this_property": ["HSE06 single point with band energies (64 atoms, 4 k-points, bands at 4 k-points): 53 s on 32 vCPUs (Intel Xeon).", "r²SCAN single point with independent-particle optics (64 atoms, 3×3×3 k-mesh, 638 bands, k·p interpolation between the k-points): 1.8 min on 16 vCPUs (AMD EPYC).", "r²SCAN single point with independent-particle optics (64 atoms, 3×3×3 k-mesh, 1 k-point for the optics, 268 empty bands): 37 s on 16 vCPUs (AMD EPYC).", "Together these used 66 vCPU-minutes."]}}